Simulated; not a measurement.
{"formula": "Bi12FeO20", "space_group": "I222", "property": "effective masses", "method": {"name": "r²SCAN+U without spin–orbit coupling or phonons, as the bare bands' conductivity masses, averaged over each edge's carriers at 300 K", "program": "The DFT code and BoltzTraP2 26.3.1"}, "notes": ["A carrier's mass is the harmonic mean over directions.", "The distance to the next band is the least at one k-point, among the states within 0.1 eV of the edge.", "A density-of-states mass is that of one band with both spins which would hold as many carriers.", "The moments are held in their order, which a real crystal may have lost at 300 K. Another order, even of nearly the same energy, can halve or double a heavy mass.", "These masses can depend strongly on the U, and with the same U two codes differed by a quarter in one of our tests. Real carriers in such a crystal may hop as small polarons, which are left out.", "Coordinates of k are in the reciprocal axes of the conventional cell.", "The remaining notes are on the crystal's structure and ground state.", "In our tests on oxides, the gap in r²SCAN with a U missed measured ones by 0.5 eV on average, and was about as often too wide as too narrow.", "r²SCAN+U can choose the wrong magnetic order, or give one to a crystal that really has none.", "With a U, an order of the d orbitals can distort a crystal far more than it really does."], "caution": "Some of these results are doubtful; see the notes after them.", "structure": {"cell": {"a": 10.168, "b": 10.181, "c": 10.26}, "sites": [["Bi", "8k", 0.0177, 0.1761, 0.6811], ["Bi", "8k", 0.1752, 0.3183, 0.9825], ["Bi", "8k", 0.1805, 0.4829, 0.322], ["Fe", "2a", 0, 0, 0], ["O", "8k", 0.0112, 0.3688, 0.2558], ["O", "8k", 0.0864, 0.1103, 0.1078], ["O", "8k", 0.136, 0.2518, 0.5123], ["O", "8k", 0.1959, 0.1969, 0.8031], ["O", "8k", 0.2469, 0.4894, 0.8675]], "relaxed_in": "r²SCAN+U (U = 2.5 eV on Fe)", "starting_structure": "a guess, made by putting other elements into another crystal's structure, and relaxing or resizing it with learned potentials"}, "values": {"electron_mass_mₑ": 27, "electron_masses_by_direction_mₑ": {"along b": 20, "along c": 29, "along a": 37}, "electron_density_of_states_mass_mₑ": 6.7, "effective_density_of_conduction_states_at_300_K_per_cm3": 4.3e+20, "conduction_bottom_at": "Γ", "distance_to_the_next_conduction_band_of_its_spin_eV": 1.8, "distance_to_the_conduction_bottom_of_the_other_spin_eV": 1.69, "hole_mass_mₑ": 8.4, "hole_masses_by_direction_mₑ": {"along c": 5.8, "along b": 6.4, "along a": 33}, "hole_density_of_states_mass_mₑ": 5.4, "effective_density_of_valence_states_at_300_K_per_cm3": 3.1e+20, "valence_top_at": "near k = (0.32, 0, 0)", "distance_to_the_next_valence_band_of_its_spin_eV": 0.01, "distance_to_the_valence_top_of_the_other_spin_eV": 0.08}, "ground_state": {"method": "r²SCAN+U", "program": "dft", "energy_above_hull_meV_per_atom": 18, "magnetic_order": "ferromagnetic", "kind_of_order_is_decided_in_this_method": false}, "notes_on_the_results": {"notes": ["The conduction band comes within 0.02 eV of its bottom at a point near k = (0.32, 0, 0) too.", "HSE06 puts the valence top at Γ, so the holes' masses may differ from these.", "The gap of these bands, 0.82 eV, is well under HSE06's, 1.82, but HSE06 can overstate the gaps of such compounds, so either may be the nearer.", "The remaining notes are on the crystal's structure and ground state.", "The crystal's relaxation began in space group I23 with 33 atoms in the primitive cell, and didn't keep that symmetry.", "The magnetic order is undecided, since the lowest states are too close to rank with confidence. The spins lie 8.8 Å or more apart and hardly couple, so they would be paramagnetic at all but the lowest temperatures.", "The gap depends on the order: in r²SCAN+U and on the same k-points, another state, with opposed spins and no net moment, has a gap that is 0.06 eV wider.", "The ground state's band edges weren't searched for again with spin–orbit coupling, so its gap with that may be too wide."], "on_the_method": {"known_error": "We have no test on magnets or on bands as narrow as its electrons' and holes', whose masses depend strongly on the functional and the U, and whose real carriers often hop as small polarons."}}, "run_times": {"this_property": ["r²SCAN+U single point with band energies, 6 runs (33 atoms, 128 k-points, spin-polarised): from 81 s (bands at 1 k-point) to 7.5 min (bands at 320 k-points) on 16 vCPUs (AMD EPYC), summing to 24 min.", "BoltzTraP2, band interpolation and Boltzmann transport (33 atoms, 12 bands, 180 irreducible k-points): 5 s on 4 vCPUs (AMD EPYC).", "Together these used 6.4 vCPU-hours."]}}